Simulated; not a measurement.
{"formula": "Sr3SnAs4", "space_group": "Pnma", "property": "point defect", "of": {"defect": "Ge on As's site", "site": ["As", "8d", 0.1304, 0.5327, 0.9603]}, "method": {"name": "r²SCAN+rVV10 supercell at one k-point, searched from several starting structures in PBEsol, corrected for its size, and set against HSE06's band edges", "program": "VASP 6.6.1, with our DFT code for the band edges and the permittivity, and pydefect 0.10.1 for the correction", "known_error": "Twenty-four acceptors' levels were 0.26 eV from measured ones on average, and mostly too deep; formation energies were 0.5 eV off for Schottky and Frenkel pairs, nearly all in halides, and a like calculation of neutral oxygen vacancies was 0.8 eV off."}, "caution": "Some of these results are doubtful; see the notes after them.", "structure": {"cell": {"a": 8.546, "b": 10.811, "c": 9.982}, "sites": [["Sr", "4c", 0.156, 0.25, 0.0903], ["Sr", "8d", 0.0514, 0.5536, 0.3102], ["Sn", "4c", 0.265, 0.25, 0.5425], ["As", "4c", 0.0205, 0.25, 0.3897], ["As", "4c", 0.1849, 0.25, 0.7879], ["As", "8d", 0.1304, 0.5327, 0.9603]], "relaxed_in": "r²SCAN+rVV10", "starting_structure": "a calculated one from the Alexandria database"}, "values": {"host_band_gap_eV": 1.15, "stable_charges": [1, 0, -1], "transition_levels": [{"charges": "+1/0", "above_valence_band_eV": 0.05, "below_conduction_band_eV": 1.1}, {"charges": "0/-1", "above_valence_band_eV": 0.28, "below_conduction_band_eV": 0.86}], "formation_energy_with_fermi_level_at_valence_band_top_eV": {"+1": 1.12, "0": 1.17, "-1": 1.45}, "formation_energy_with_fermi_level_in_mid_gap_eV": 0.88, "growth_for_these_energies": {"favours_the_defect": "most", "chemical_potentials_from_elements_at_0_K_eV": {"Ge": -0.28, "As": -0.16}, "in_equilibrium_with": ["the phases into which the crystal would decompose, in its place", "solid Sr₃As₄ from the Materials Project", "solid SrAs₃ from the Materials Project", "solid Sr₃Ge₂As₄ from the Materials Project"]}, "unpaired_electrons": {"+1": 0, "0": 1, "-1": 0}, "capture_of_a_carrier": {"charge_before": 0, "captures": "electron", "zero_phonon_line_eV": 0.86, "relaxation_energy_eV": 0.21, "mean_phonon_energy_meV": 18, "huang_rhys_factor": 11.5, "classical_barrier_to_nonradiative_capture_eV": 0.5, "emission_peak_if_radiative_eV": 0.65, "emission_width_at_300_K_eV": 0.25}}, "ground_state": {"method": "r²SCAN+rVV10", "program": "our DFT code", "energy_above_hull_meV_per_atom": 83, "magnetic_order": "none"}, "notes_on_the_results": {"notes": ["Charges from +1 to −1 were calculated, in a supercell of 64 atoms whose images lie 13.1 Å apart. There, at one mean-value k-point, away from Γ, VASP relaxed eleven defect structures with PBEsol, and then, with r²SCAN+rVV10, the best at each charge that the defect held. A relaxation stops, often at its first step in the second functional, once it is predicted to gain under 4 meV more in the first or 8 meV in the second, and that gain is counted. One that runs out of steps may have up to 50 meV left. The size correction (after Kumagai and Oba) uses a static permittivity of 19 to 29 by axis. Of three sites it is on the one that is lowest at a charge of −1, by 0.76 and 0.78 eV in PBEsol. Its other charges were started only there, and on another site its levels may differ.", "Aligned by the mean electrostatic potential, HSE06's valence-band top lies 0.16 eV below r²SCAN+rVV10's, and its conduction-band bottom 0.10 eV above r²SCAN+rVV10's, whose gap is 0.89 eV with the supercell's settings. These values leave out spin–orbit coupling, which hardly changes the ground state's gap. Unless it is said below, a deep level stays put while those edges move, so its depth changes by that edge's shift.", "At a charge of −1, it has 1 As at 2.51 Å and 1 Sn at 2.63 Å, where As had 1 As at 2.47 Å and 1 Sn at 2.64 Å. At a charge of 0, with one unpaired electron and 46% of the atoms' spin on one Ge, it has 1 As at 2.44 Å and 1 Sn at 2.68 Å, where As had 1 As at 2.47 Å and 1 Sn at 2.64 Å. At a charge of +1, it has 2 As at 2.41 to 2.80 Å and 1 Sn at 2.77 Å, where As had 1 As at 2.47 Å and 1 Sn at 2.64 Å, and lies 0.6 Å off the site.", "These energies put the crystal 83 meV per atom above its competing phases of other formulas, so it is taken as level with them, which narrows the chemical potentials' range or fixes them.", "At a charge of 0 the defect can capture an electron from the conduction-band bottom, which frees 0.86 eV. The atoms then move, by 2.8 amu^½ Å in mass-weighted distance, and give 0.21 eV to phonons, so the emission peaks at 0.65 eV. Of that relaxation, 0.06 eV is the correction for the cell's size, mostly for the ions' polarisation beyond it. The motion and its forces are only those within the cell. By the forces that set off that motion, the phonons' mean energy is 18 meV, and so the Huang–Rhys factor is 11. That makes the band 0.15 eV wide at half its height in the cold, and 0.25 eV at 300 K. The two states' parabolas cross 0.50 eV up, which is the classical barrier to capture without light. Any error in HSE06's gap passes into these energies. Stiff modes rule the phonons' mean energy, so the Huang–Rhys factor is a lower bound. In our tests in GaN, this method's emission peaks were 0.15 to 0.9 eV too low.", "No growth is in equilibrium with so unstable a crystal. Its own atoms' chemical potentials are on average 0.08 eV higher than those that are used, and one element's may be many times that, which would shift the formation energies, but not the levels.", "The level (+1/0) lies inside r²SCAN's own valence band, and would leave the gap if it moved with that edge to HSE06's. The level (+1/0) lies so near the valence-band top that the charge +1 may not be stable. The charge 0 is stable by only 0.12 eV, which is within this method's error, so it may not be stable at all. Only the nearest neighbours are listed, so longer bonds may be left out.", "The remaining notes are on the crystal's structure and ground state.", "At its size, the gap in r²SCAN+rVV10 is typically 20 to 40% too narrow, by our tests, and can be under half the real one."]}, "run_times": {"this_property": ["Our DFT code, r²SCAN single point, 2 runs (32 atoms): 9 s (54 k-points) and 12 s (3×3×3 k-mesh) on 16 vCPUs (AMD EPYC).", "Our DFT code, r²SCAN single point with band energies, 4 runs (32 atoms, 36 k-points): from 17 s (bands at 4 k-points) to 43 s (bands at 22 k-points) on 16 vCPUs, summing to 2.0 min.", "Our DFT code, HSE06 single point with band energies (32 atoms, 8 k-points, bands at 5 k-points): 3.9 min on 32 vCPUs (AMD EPYC).", "Our DFT code, r²SCAN DFPT Γ-point phonons, permittivity and Born charges with their ground state (32 atoms, 36 k-points, 288-point k-mesh for the density and further k-points of its own for the field's response): 19 min on 32 vCPUs (Intel Xeon).", "pydefect, finite-size charge corrections, 13 runs: 1 to 3 s each on 4 vCPUs, summing to 23 s.", "Its runs, timed or not, include those on the perfect crystal, and any on an element, but not those behind its hull of competing phases."]}}